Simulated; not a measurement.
{"formula": "BiGeSbO6", "space_group": "P312", "property": "band gap under pressure", "method": {"name": "r²SCAN, from cells of slightly less and more volume with the shape and atoms relaxed, at 0 K", "program": "dft", "known_error": "In our tests of r²SCAN on nine mostly stiff crystals without moments, the gap's dE/d ln V was on average 1.0 eV from the measured one and its dE/dP 7 meV per GPa, though a soft crystal's error per GPa can be many times that."}, "notes": ["The slopes leave out spin–orbit coupling, which can change them.", "The remaining notes are on the crystal's structure and ground state.", "With spin–orbit coupling a gap in r²SCAN is usually too narrow, so it needn't be nearer the real one than the gap without."], "values": {"gap_slope_with_pressure_meV_per_GPa": 14.0, "gap_slope_with_log_volume_eV": -2.13, "least_direct_gap_slope_with_log_volume_eV": -2.14, "hydrostatic_bulk_modulus_GPa": 153}, "structure": {"cell": {"a": 5.139, "c": 5.016}, "sites": [["Bi", "1a", 0, 0, 0], ["Ge", "1d", "1/3", "2/3", 0.5], ["Sb", "1f", "2/3", "1/3", 0.5], ["O", "6l", 0.0118, 0.3778, 0.2868]], "relaxed_in": "r²SCAN", "starting_structure": "a calculated one, made by putting other elements into a structure from the Materials Project or the Crystallography Open Database and relaxing it with the learned potential PET-OMat"}, "ground_state": {"method": "r²SCAN", "program": "dft", "energy_above_hull_meV_per_atom": 4, "band_gap_eV": 3.03, "band_gap_with_spin_orbit_eV": 2.53, "magnetic_order": "none"}, "notes_on_the_results": {"notes": ["With 2% less and more volume (steps of 0.02 in ln V), and the shape and atoms relaxed, the pressure changes by +3.18 and −2.93 GPa, which is a bulk modulus of 153 GPa. Each 1% of volume changes a by 0.22% and c by 0.56%.", "The r²SCAN gap changes by +41 meV when squeezed and by −44 meV when stretched, so dE/d ln V is −2.13 eV and dE/dP is 14.0 meV per GPa.", "The least direct gap changes by +41 meV when squeezed and by −44 meV when stretched, so its dE/d ln V is −2.14 eV and its dE/dP is 14.0 meV per GPa.", "The remaining notes are on the crystal's structure and ground state.", "Without spin–orbit coupling, a wide gap in r²SCAN of an oxide of Bi is typically within about 10% of the measured edge of absorption."]}, "run_times": {"this_property": ["r²SCAN relaxation in a fixed cell, 5 runs (9 atoms, 8×8×8 k-mesh): from 9 s (2 steps) to 16 s (4 steps) on 16 vCPUs (AMD EPYC), summing to 63 s.", "r²SCAN single point with band energies, 3 runs (9 atoms, 96 k-points, bands at 36 k-points): 10 to 12 s each on 4 vCPUs (AMD EPYC), summing to 32 s.", "Together these used 19 vCPU-minutes."]}}